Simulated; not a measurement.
{"subject": "InSb with C on 3.12% of the In sites (4.5×10²⁰ cm⁻³)", "series": ["Dopants on 3.12% of the In sites of InSb (4.5×10²⁰ cm⁻³)", "C on In in InSb"], "host": {"name": "InSb", "space_group": "F-43m", "conventional_vectors_ang": {"a": [6.521, 0.0, 0.0], "b": [0.0, 6.521, 0.0], "c": [0.0, 0.0, 6.521]}, "about": "Its lattice was relaxed beforehand in our DFT code, with r²SCAN+rVV10.", "conduction_edge_at": "Γ", "valence_edge_at": "Γ"}, "cell": {"about": "One neutral dopant in a periodic cell with the undoped lattice, so the dopants form an ordered array, all of them substitutional, with no pairs, clusters or compensating defects. It doesn't show whether so much can be dissolved, or how much of it would be active in a real sample. In particular, one neutral dopant can't form a negative DX centre by taking another's electron.", "formula": "In31Sb32C", "nearest_dopants_apart_ang": 13.0, "vectors_ang": [[13.041, 0.0, 0.0], [0.0, 13.041, 0.0], [0.0, 0.0, 13.041]]}, "structure": {"method": "r²SCAN in VASP 6.6.1 (our patched build), on a k-mesh of 3×3×3, through Γ, with our own optimiser. PBEsol first relaxed 6 starts with no symmetry in a cell of 64 atoms: the dopant on its site, with its neighbours moved out or in, with a bond broken in either of two ways, and shaken. r²SCAN then relaxed the lowest few there, each with the symmetry that it nearly had, and the best once more with no symmetry and a bond stretched. A form with less symmetry is taken only if it's lower by about 0.03 eV. In r²SCAN, a dopant whose valence differs from the replaced atom's began with a moment, and unless one is given lost it, or was lower without it. A hybrid's own relaxation, which wasn't run, might trap a carrier that this leaves free.", "site": "In site, beside 4 Sb", "point_group": "-43m", "keeps_the_site's_symmetry": true, "dopant's_move_ang": 0.0, "bonds_ang": ["Sb 2.349", "Sb 2.349", "Sb 2.349", "Sb 2.349"], "the_replaced_atom's_bonds_ang": ["Sb 2.824", "Sb 2.824", "Sb 2.824", "Sb 2.824"], "atoms_near_the_dopant_ang": ["C 0.000 0.000 0.000", "Sb -1.356 1.356 -1.356", "Sb -1.356 -1.356 1.356", "Sb 1.356 1.356 1.356", "Sb 1.356 -1.356 -1.356"]}, "lattice_strain": {"method": "r²SCAN in VASP 6.6.1 (our patched build): the doped cell's stress, less the undoped cell's and corrected for the plane waves' cutoff and the forces left on its atoms, over the host's stiffness. This is the strain that would free the cell, to first order, averaged over the dopant's orientations. It includes the free carriers' own effect. The bands below are at the undoped lattice, and the gap's further change is the undoped host's under this strain, in r²SCAN.", "known_error": "Against measured lattices, for 17 dopants in Si, Ge, diamond, GaAs, GaSb and two oxides, the median error in the strain over the dopants' density was 0.25 Å³, or 9%, with every sign right, which passed our check. In those oxides, Nb's in SrTiO₃ was 1% too large, and Sn's in In₂O₃ 37% too small. It has no layered host.", "mean_linear_strain_percent": -0.581, "linear_strain_over_the_dopants'_density_ang3": -12.89, "gap's_further_change_eV": 0.106}, "bands": {"method": "Each method is a self-consistent run in VASP 6.6.1 (our patched build) on the structure above, with a Gaussian smearing of 0.08 eV and no spin–orbit coupling. Our own script unfolds its orbitals by projecting them on the host's Bloch states. A doped cell's band edge is where most of the weight of the host's edge state has gone, so the dopant's own states may lie in the gap beyond it. Where the dopant splits degenerate states, an edge or valley is the mean of those that fold onto one k-point of the cell. Changes are from the same cell with no dopant, and an edge's own shift is against the mean potential at the cores of the host's atoms beyond the dopant's neighbours. A share on an atom is that of the weight within all the atoms' spheres. Carriers count as free where over half of their orbital (or 35%, if that gives a whole number of them) lies on the host's few states nearest the edge, or nearly all on its nearest dozen, and the edge itself holds some. Two filled orbitals that share one such state evenly count as one. The plane waves reach 430 eV, with the PAW files C_GW, In_d_GW and Sb_GW.", "known_error": "Which of a dopant's carriers are bound, and its own levels, weren't checked against measurements, and one dopant in a cell can't be a mixture of charge states. Mo on 6.25% of In₂O₃'s In sites has no free electrons here in HSE06, though measured Mo-doped films have 2 to 5×10²⁰ cm⁻³. In our tests on F in ZnO and Al in Si, a cutoff of 620 eV with finer grids moved the meta-GGAs' change of gap, Fermi level and mass by at most 1%. For Al in 54 atoms of Si, a finer k-mesh moved HSE06's by 3%, 1% and under 1%. The array's shape matters. For 147 dopants in two shapes of cell, scaled to one concentration, r²SCAN's change of gap differed by a median of 0.012 eV (28% of it), and for one in ten by over 0.04 eV, or more than its own size. ", "r²SCAN, a meta-GGA": {"k_mesh": "3×3×3, through Γ", "spin": "It was started with a moment, and lost it.", "outcome": "The dopant mixes so strongly with the host's conduction band that its electrons are neither clearly free nor clearly bound, so they are given no number, Fermi level or mass.", "conduction_edge": {"note": "It isn't well defined, since the dopant spreads its weight over levels that lie well apart.", "split_between": [{"shift_eV": -0.591, "weight_percent": 51}, {"shift_eV": 0.38, "weight_percent": 40}]}, "valence_edge": {"shift_eV": -0.029, "weight_kept_percent": 95, "on_the_dopant_percent": 0.4}, "notes": ["It may also have a state with a moment, as another method does. Their energies weren't compared."]}, "TASK, a meta-GGA made for band gaps": {"k_mesh": "3×3×3, through Γ", "spin": "It was started with a moment, and lost it.", "outcome": "The dopant mixes so strongly with the host's conduction band that its electrons are neither clearly free nor clearly bound, so they are given no number, Fermi level or mass.", "conduction_edge": {"note": "It isn't well defined, since the dopant spreads its weight over levels that lie well apart.", "split_between": [{"shift_eV": -0.686, "weight_percent": 50}, {"shift_eV": 0.435, "weight_percent": 40}]}, "valence_edge": {"shift_eV": -0.027, "weight_kept_percent": 95, "on_the_dopant_percent": 0.5}, "notes": ["It may also have a state with a moment, as another method does. Their energies weren't compared."]}, "LAK, a meta-GGA made for gaps and bonding": {"k_mesh": "3×3×3, through Γ", "spin": "It was started with a moment, and the array's moments are all parallel. An edge's level is the two spins' mean.", "outcome": "The dopant mixes so strongly with the host's conduction band that its electrons are neither clearly free nor clearly bound, so they are given no number, Fermi level or mass.", "conduction_edge": {"note": "It isn't well defined, since the dopant spreads its weight over levels that lie well apart.", "split_in_the_minority_spin_between": [{"shift_eV": -0.646, "weight_percent": 46}, {"shift_eV": 0.332, "weight_percent": 44}]}, "valence_edge": {"shift_eV": -0.027, "weight_kept_percent": 95, "on_the_dopant_percent": 0.4, "minority_spin_over_majority_eV": 0.004}}, "no_result": {"HSE06": "It wasn't run in this cell."}}, "run_times": ["PBEsol relaxation of a doped cell in VASP, 6 runs (64 atoms): 218 to 527 s each on 16 vCPUs (AMD EPYC, Intel Xeon).", "r²SCAN relaxation of a doped cell in VASP, 3 runs (64 atoms): 1,064 to 6,619 s each on 32 vCPUs (AMD EPYC, Intel Xeon).", "r²SCAN bands of the doped cell in VASP, 2 runs (64 atoms): 1,562 to 2,189 s each on 32 vCPUs (AMD EPYC).", "r²SCAN bands of the undoped cell in VASP (64 atoms): 1,020 s on 32 vCPUs (AMD EPYC).", "TASK bands of the doped cell in VASP (64 atoms): 2,538 s on 32 vCPUs (AMD EPYC).", "TASK bands of the undoped cell in VASP (64 atoms): 1,299 s on 32 vCPUs (AMD EPYC).", "LAK bands of the doped cell in VASP (64 atoms): 1,699 s on 32 vCPUs (AMD EPYC).", "LAK bands of the undoped cell in VASP (64 atoms): 896 s on 32 vCPUs (AMD EPYC).", "r²SCAN stress of the doped cell in VASP (64 atoms): 2,809 s on 32 vCPUs (Intel Xeon).", "r²SCAN stress of the undoped cell in VASP (64 atoms): 796 s on 32 vCPUs (Intel Xeon)."]}